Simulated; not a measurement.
{"formula": "Ti5Ge3", "space_group": "P6_3/mcm", "property": "relaxed structure and ground state", "method": {"name": "MS2", "program": "VASP 6.6.1", "in_general": "The crystal is relaxed with density functional theory in VASP, a plane-wave PAW code, using MS2, a meta-GGA functional, with spin. DFT starts from a learned potential's guess (PET-MAD or PET-OMat) where that lies near the starting structure, and from the starting structure too where the guess goes far. A few collinear magnetic orders are tried wherever a moment survives, and the relaxation keeps the starting symmetry unless such an order lowers it. All this is at 0 K, for perfectly ordered crystals, without zero-point energy, spin–orbit coupling, a Hubbard U or long-range dispersion forces. VASP gives the energies, forces and stresses, and our own optimiser moves the atoms and the cell, with the stress corrected for the finite cutoff. In our tests, runs on one structure settled in states up to 0.17 eV per atom apart, and volumes were up to 8% too small."}, "values": {"volume_Å3_per_atom": 15.78, "density_g_per_cm3": 6.01, "formation_energy_eV_per_atom": -0.776, "band_gap_eV": 0.0, "magnetic_order": "none"}, "structure": {"cell": {"a": 7.513, "c": 5.167}, "sites": [["Ti", "4d", "1/3", "2/3", 0], ["Ti", "6g", 0.2494, 0, 0.25], ["Ge", "6g", 0.6088, 0, 0.25]], "relaxed_in": "MS2", "starting_structure": "a measured one from the Crystallography Open Database", "before_relaxation": {"space_group": "P6_3/mcm", "cell": {"a": 7.537, "c": 5.223}, "sites": [["Ti", "4d", "1/3", "2/3", 0], ["Ti", "6g", 0.23, 0, 0.25], ["Ge", "6g", 0.6, 0, 0.25]]}}, "measured": ["Measured at an unlisted temperature: a = 7.537 Å and c = 5.223 Å (Journal of Metals 3, 772, 1951; COD 1539020). The relaxed volume is 1.7% smaller. In the measured cell, the relaxed fractional coordinates put every atom within 0.15 Å of its measured place."], "notes_on_the_results": {"notes": ["Relaxed Ti₅Ge₃: space group P6_3/mcm, 16 atoms in the primitive cell, 15.78 Å³ per atom, 6.01 g/cm³", "Neighbours: Ti1 has 8 Ti (2 at 2.58 and 6 at 3.15 Å) and 6 Ge at 2.65 Å. Ti2 has 5 Ge (2 at 2.58, 1 at 2.70 and 2 at 2.79 Å) and 10 Ti (4 at 3.15, 4 at 3.19 and 2 at 3.25 Å). Ge has 9 Ti at 2.58 to 2.79 Å and 2 Ge at 3.06 Å.", "Formation energy: −0.776 eV per atom, from hcp Ti (space group P6_3/mmc) and Ge (space group Fd-3m).", "Magnetism: no moments. No lower state came from starting with parallel spins.", "Band gap (MS2): none, so it is a metal. The density of states at the Fermi level, averaged over about 0.1 eV, is 0.53 per eV per atom."]}, "run_times": {"this_calculation": ["VASP, MS2 single point, 2 runs (16 atoms, light settings): 12 min (150 k-points) and 13 min (36 k-points, spin-polarised) on 4 vCPUs (AMD EPYC).", "VASP, MS2 single point, 2 runs (16 atoms): 7.9 min (150 k-points, spin-polarised, light settings) and 46 min (216 k-points) on 16 vCPUs (AMD EPYC).", "The learned potential PET-OMat, finite-difference Hessian to precondition DFT's relaxation, 2 runs (16 atoms): 11 to 18 s each on 4 vCPUs (AMD EPYC).", "VASP, MS2 relaxation, 2 runs (16 atoms): 13 min (96 k-points, 4 steps) and 16 min (216 k-points, 3 steps) on 16 vCPUs (AMD EPYC).", "VASP, MS2 single point with band energies (16 atoms, 216 k-points, bands at 68 k-points): 20 min on 16 vCPUs (AMD EPYC).", "Together these used 29 vCPU-hours."]}}